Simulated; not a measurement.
{"title": "an adsorbed AuBr taking Br from the terrace, and leaving as AuBr₂, on Au(111) with 4 Br on the cell's terrace", "sort": "a metal adatom's uptake of a ligand, and its desorption", "process": "chemical etching, by neutral molecules or atoms in a vacuum, with no ions, light or solvent", "equation": "*AuBr + *Br → AuBr₂(g)", "notation": "A star marks an atom or group that is bound to the metal, and (g) one molecule in the gas. The adatom is written with every ligand that touches it, whether or not that also touches the terrace.", "surface": "Au(111), with one Au adatom as *AuBr, and 4 further Br on the terrace in each cell (3.4 per nm²). A learned potential relaxed 240 arrangements, and DFT 3 of the lowest that have just those ligands on the adatom, a further Br near it and a whole terrace. The lowest that kept those ligands and the terrace in DFT is used, and another form may be lower.", "series": [{"series": "A metal's adatom takes a ligand from the terrace and desorbs (the element that it takes: Br; the atoms of that element that it already has: 1; its other ligands, which are O atoms: 0; the atoms of that element on the cell's terrace: 4)", "what_changes": "the metal and its face", "here": "Au on Au(111)"}, {"series": "A metal's adatom takes a ligand from the terrace and desorbs (the metal and its face: Au on Au(111); the atoms of that element that it already has: 1; its other ligands, which are O atoms: 0; the atoms of that element on the cell's terrace: 4)", "what_changes": "the element that it takes", "here": "Br"}, {"series": "A metal's adatom takes a ligand from the terrace and desorbs (the metal and its face: Au on Au(111); the element that it takes: Br; the atoms of that element that it already has: 1; its other ligands, which are O atoms: 0)", "what_changes": "the atoms of that element on the cell's terrace", "here": 4}], "method": {"slab": "The slab was cut from the bulk crystal, with 4 atomic layers. The lowest 2 are held at the bulk's places. For this record DFT relaxed all but the 32 held atoms of the slab's 70 (Au₆₅Br₅), in a periodic cell of 11.60 by 11.60 Å at 120° (1.16 nm²) that is 22.5 Å high.", "dft": "Plane-wave PAW DFT, with a cutoff of 510 eV (around which the plane waves fade out), a 4×4 mesh of k-points shifted from Γ by 0.5 and 0.5 of a step, Gaussian smearing of 0.2 eV and a dipole correction. Each gas is one molecule in a box, at the same cutoff. Structures were converged on r²SCAN+rVV10's own forces, to 0.03 eV/Å unless a doubt says otherwise, by our optimiser, in which a learned potential only chooses the next point. Each energy is then a single point with a search for lower electronic states, magnetic ones included. The values in rev-vdW-DF2 and RPBE are such single points on r²SCAN+rVV10's structures, and not those methods' own minima or saddles. RPBE has no dispersion term, so can put a state that dispersion binds, as it does a large adsorbed molecule, far too high.", "search": "Paths were searched with the potential PET-MAD (PET-MAD-S 1.6, learned from r²SCAN without spin), with D3(BJ) added. From 4 choices of reacting atoms it relaxed 385 poses with the bonds half made, tried to climb from 17 of them to saddles, and drove the bonds from 40 other starts, and found 37 paths, repeats included. The choices were of these sorts: with Br pulled along the terrace; with Br pulled off the terrace. 3 of the lowest paths were then tried in DFT. The record gives the lowest, preferring those without side reactions. Each saddle has a negative curvature in DFT, and was followed down on both sides. A lower path, or another reaction altogether, may exist. Beside those counts, a second search from 53 new starts, with another learned potential, offered DFT one further path. The path that is given came from it.", "zero_point_terms": "They are harmonic, from the vibrations of 8 atoms at and around the reacting bonds, with all the others held.", "warnings": "The optimiser's points go through the program's interface for dynamics, which can warn of a trajectory's energy whenever the search jumps to an unrelated structure. A real change of electronic state at a given structure shows against its single point, and is then listed as a doubt."}, "known_errors": ["This sort of step hasn't been checked against measurements. In a related check of 14 measured bonds of H, O, Cl and I atoms to metals, r²SCAN+rVV10 overbound by a mean 12% (28% in the four with a halogen), where RPBE erred by 5%.", "In 25 such steps whose site and path were searched again, from other seeds and harder, the barrier moved by a mean 0.09 eV (16%). It fell by 0.1 to 0.2 eV in four, and rose by 0.1 to 0.5 eV in six. ", "Energies are electronic ones, extrapolated to no smearing, with no zero-point, thermal or entropy terms and no spin–orbit coupling. They hold for this slab and coverage, and the slab's size wasn't varied for this case.", "The adatom stands for one that a step edge, an ion or earlier etching has supplied, and the cost of making it isn't included. Real metals often etch through a thicker reacted layer, or as dimers and trimers, which weren't calculated."], "doubts": ["The leaving molecule has an open shell, for which semilocal DFT without spin–orbit coupling is less sure. That bears only on the energies to the gas.", "The slab lacks the real face's herringbone reconstruction."], "reacting_bonds": {"mechanism_searched": "The adatom binds one more Br, which may also stay bound to the terrace. The path ends at the adsorbed AuBr₂, if that has a minimum, and the desorption is then given only as an energy.", "bonds_to_form": ["Au65–Br67"], "bonds_free_to_break_or_stay": ["Au54–Br67"]}, "outcome": "One saddle was found on the path. The step's largest rise is from the path's end to the products apart. At the path's end the new ligand is on 1 terrace atom.", "values": [{"quantity": "barrier", "definition": "The energy of the saddle less that of the surface before the step.", "eV": {"r²SCAN+rVV10": 0.03, "rev-vdW-DF2": 0.02, "RPBE": 0.02}, "agreement": "The slab's 2 methods with dispersion span 0.01 eV.", "zero_point_term_to_add_eV": {"r²SCAN+rVV10": 0.0}}, {"quantity": "reverse barrier", "definition": "The energy of the saddle less that of the path's end.", "eV": {"r²SCAN+rVV10": 0.52, "rev-vdW-DF2": 0.52, "RPBE": 0.66}, "agreement": "The slab's 2 methods with dispersion span 0.00 eV, or 0% of r²SCAN+rVV10's value.", "zero_point_term_to_add_eV": {"r²SCAN+rVV10": -0.01}}, {"quantity": "largest rise", "definition": "Each method's own largest rise from one state to a later one, between the reactants and the products, among the states that it calculated. In r²SCAN+rVV10 it's from the path's end to the products apart.", "eV": {"r²SCAN+rVV10": 3.03, "rev-vdW-DF2": 2.5, "RPBE": 1.03}, "agreement": "The slab's 2 methods with dispersion span 0.53 eV, or 17% of r²SCAN+rVV10's value.", "zero_point_term_to_add_eV": {"r²SCAN+rVV10": -0.01}}, {"quantity": "reaction energy", "definition": "The energy of the products apart less that of the surface before the step. It's negative where the step releases energy. The surface after is the lowest of 3 relaxed forms.", "eV": {"r²SCAN+rVV10": 2.53, "rev-vdW-DF2": 1.99, "RPBE": 0.4}, "agreement": "The slab's 2 methods with dispersion agree on the sign, and span 0.54 eV, or 21% of r²SCAN+rVV10's value. RPBE, without dispersion, has the same sign as r²SCAN+rVV10.", "zero_point_term_to_add_eV": {"r²SCAN+rVV10": -0.01}}, {"quantity": "reaction energy before anything leaves", "definition": "The energy of the path's end less that of the surface before the step. The path's end may not be the adsorbed product's lowest form.", "eV": {"r²SCAN+rVV10": -0.5, "rev-vdW-DF2": -0.5}, "zero_point_term_to_add_eV": {"r²SCAN+rVV10": 0.01}}, {"quantity": "desorption energy of what leaves", "definition": "The energy of the products apart less that of the path's end. It includes the surface's relaxation afterwards, and no barrier to it was searched for. The path's end may not be the adsorbed product's lowest form.", "eV": {"r²SCAN+rVV10": 3.03, "rev-vdW-DF2": 2.5, "RPBE": 1.03}, "agreement": "The slab's 2 methods with dispersion agree on the sign, and span 0.53 eV, or 17% of r²SCAN+rVV10's value. RPBE, without dispersion, has the same sign as r²SCAN+rVV10.", "zero_point_term_to_add_eV": {"r²SCAN+rVV10": -0.01}}], "rate_constants": {"about": "log₁₀ of rates in s⁻¹ over one saddle at one site, by harmonic transition-state theory. Each takes its method's energies, and r²SCAN+rVV10's quantum vibrations of the atoms that the zero-point terms cover, with those under 50 cm⁻¹ raised to that. The spread is that of the methods with dispersion. It isn't the whole error, since tunnelling, other paths, anharmonic motion and the other atoms' entropy are left out. None is given where a barrier is too low for the theory, or from a molecule that the method binds by under 3kT. They haven't been checked against measurements, and aren't rates of growth or etching.", "tables": [{"of": "Backwards from the path's end over the saddle.", "rates": [{"celsius": 25, "log10_per_second": {"r²SCAN+rVV10": 3.9, "rev-vdW-DF2": 3.9, "RPBE": 1.6}, "spread_in_decades": 0.0}, {"celsius": 250, "log10_per_second": {"r²SCAN+rVV10": 7.7, "rev-vdW-DF2": 7.7, "RPBE": 6.4}, "spread_in_decades": 0.0}, {"celsius": 600, "log10_per_second": {"r²SCAN+rVV10": 9.7, "rev-vdW-DF2": 9.7, "RPBE": 8.9}, "spread_in_decades": 0.0}]}]}, "notes": ["In the surface after the step the other adsorbed Br atoms are in the lowest arrangement that was relaxed for this record, so the energies to the gas include their rearranging.", "A separate search found no form of the adsorbed product that lies more than 0.05 eV below the path's end in r²SCAN+rVV10.", "rev-vdW-DF2's values are less sure, since the program warned of the leaving gas (fractionally occupied shell)."], "states": {"about": "All of these are r²SCAN+rVV10's, unless a key names another method. An atom's number is its place in the cell, and a bonded neighbour is any atom within about 1.3 times the sum of the covalent radii, which at a saddle can be a mere contact. Energies count from the surface before the step, with any arriving gas far away. An imaginary wavenumber is from DFT's curvature along a direction that the optimiser's model gave, so its size is a lower limit. Atoms' moments are Hirshfeld's. Where a molecule has no bound empty level, its LUMO is a state of its box. A d band's centre is taken from 10 eV below the Fermi level to 5 eV above. The dipole is the whole cell's, and is positive where its positive end is on top.", "in_order": [{"state": "the surface before the step", "is": "a minimum", "energy_eV": 0.0, "lengths_Å": {"Au65–Br67": 3.49, "Au54–Br67": 2.68}, "bonded_neighbours_Å": {"Au54": "Br67 2.68, 9 Au at 2.82 to 3.01", "Au65": "Br66 2.53, Au56 2.68, Au53 2.68, Au52 2.70", "Br67": "Au54 2.68, Au49 2.72"}, "bader_charges_e": {"Au54": 0.08, "Au65": 0.16, "Br67": -0.32}, "work_function_eV": 5.7, "d_band_centres_from_the_fermi_level_eV": {"Au54": -3.85, "Au65": -3.26}, "dipole_e_Å": -0.3}, {"state": "the path's start", "is": "a minimum", "energy_eV": 0.0, "lengths_Å": {"Au65–Br67": 3.51, "Au54–Br67": 2.68}}, {"state": "the saddle", "is": "a saddle", "energy_eV": 0.03, "lengths_Å": {"Au65–Br67": 3.0, "Au54–Br67": 2.98}, "angles_deg": {"Au54–Br67–Au65": 101}, "imaginary_wavenumber_per_cm": 39, "bonded_neighbours_Å": {"Au54": "9 Au at 2.82 to 2.98, Br67 2.98", "Au65": "Br66 2.56, Br67 3.00, Au53 2.66, Au56 2.71, Au52 2.72", "Br67": "Au49 2.67, Au54 2.98, Au65 3.00"}, "bader_charges_e": {"Au54": 0.06, "Au65": 0.18, "Br67": -0.33}, "work_function_eV": 5.73, "dipole_e_Å": -0.32}, {"state": "the path's end", "is": "a minimum", "energy_eV": -0.5, "lengths_Å": {"Au65–Br67": 2.43, "Au54–Br67": 5.42}, "bonded_neighbours_Å": {"Au54": "9 Au at 2.79 to 2.94", "Au65": "Br66 2.42, Br67 2.43, Au53 2.84, Au56 2.92", "Br67": "Au65 2.43, Au52 2.73"}, "bader_charges_e": {"Au54": -0.01, "Au65": 0.24, "Br67": -0.26}, "work_function_eV": 5.58, "dipole_e_Å": -0.21, "other_bonds_since_the_reactants": "Au52–Br67 formed, and Au49–Br67 and Au52–Au65 parted"}, {"state": "the surface after the step", "is": "a minimum", "bonded_neighbours_Å": {"Au54": "9 Au at 2.81 to 2.96"}, "bader_charges_e": {"Au54": -0.01}, "work_function_eV": 5.5, "dipole_e_Å": -0.15}, {"state": "the leaving gas", "is": "a molecule of AuBr₂", "lengths_Å": {"Au65–Br67": 2.33}, "bonded_neighbours_Å": {"Au65": "Br67 2.33, Br66 2.33", "Br67": "Au65 2.33"}, "bader_charges_e": {"Au65": 0.34, "Br67": -0.17}, "moments_muB": {"molecule": 1.0, "Br66": 0.36, "Br67": 0.36, "Au65": 0.28}, "homo_lumo_gap_eV": {"r²SCAN+rVV10": 0.21}}]}, "structures": {"about": "Positions in Å of the reacting groups and the atoms that hold them, with the vacuum along +z. The minima and saddles are r²SCAN+rVV10's. The slab is periodic in its plane, so two bonded atoms may be printed a cell apart.", "the path's start": "Au49 -0.01 6.67 13.12; Au52 1.46 4.19 13.28; Au53 2.90 6.77 12.91; Au54 1.51 9.27 13.13; Au56 4.32 4.15 12.93; Au57 5.78 6.77 13.16; Au65 3.17 5.23 15.09; Br66 5.27 6.41 15.84; Br67 0.92 7.91 15.36", "the saddle": "Au49 -0.01 6.70 13.11; Au52 1.45 4.19 13.22; Au53 2.91 6.79 12.86; Au54 1.49 9.24 13.13; Au56 4.30 4.15 12.99; Au57 5.78 6.77 13.16; Au65 3.06 5.34 15.08; Br66 5.28 6.37 15.80; Br67 0.97 7.47 15.47", "the path's end": "Au49 0.03 6.74 13.04; Au52 1.44 4.20 13.10; Au53 2.85 6.76 13.09; Au54 1.49 9.20 13.11; Au56 4.27 4.23 13.06; Au57 5.75 6.77 13.09; Au65 3.41 5.47 15.56; Br66 5.59 6.49 15.77; Br67 1.19 4.50 15.80"}, "run_times": ["search for an adatom's site with the learned potential PET-MAD and D3(BJ), 2 runs (70 atoms): 355 to 531 s each on 16 vCPUs (AMD EPYC, Intel Xeon).", "r²SCAN+rVV10 relaxation, with the learned potential PET-MAD choosing the steps, 3 runs (70 atoms): 198 to 281 s each on 32 vCPUs (AMD EPYC 9755, Intel Xeon).", "r²SCAN+rVV10 single point, with a search for lower electronic states, 3 runs (70 atoms): 735 to 835 s each on 32 vCPUs (AMD EPYC 9755, Intel Xeon).", "r²SCAN+rVV10 relaxations of a molecule in the DFT code, from several shapes and spins (3 atoms): 2,160 s on 8 vCPUs (Intel Xeon).", "starts for a second search with the learned potential PET-MAD and D3(BJ), 2 runs (70 atoms): 323 to 342 s each on 8 vCPUs (AMD EPYC).", "searches for saddles and their ends with a learned potential, and not DFT, 2 runs (70 atoms): 14 s each on one shared H100.", "single points on a second search's paths with the learned potential PET-MAD and D3(BJ), 2 runs (70 atoms): 23 to 38 s each on 4 vCPUs (AMD EPYC).", "search for the step's paths with the learned potential PET-MAD and D3(BJ), 2 runs (70 atoms): 385 to 732 s each on 16 vCPUs (Intel Xeon).", "r²SCAN+rVV10 relaxation, with the learned potential PET-MAD choosing the steps, 7 runs (67 to 70 atoms): 155 to 501 s each on 16 vCPUs (AMD EPYC, Intel Xeon).", "r²SCAN+rVV10 single point, with a search for lower electronic states, 10 runs (67 to 70 atoms): 596 to 2,724 s each on 16 vCPUs (AMD EPYC, AMD EPYC 9755, Intel Xeon).", "r²SCAN+rVV10 search for saddles and their ends in the DFT code, with the learned potential PET-MAD choosing the steps (70 atoms): 2,156 s on 16 vCPUs (AMD EPYC).", "relaxations with the learned potential PET-MAD and D3(BJ) (67 atoms): 332 s on 8 vCPUs (AMD EPYC).", "r²SCAN+rVV10 relaxation of a molecule in the DFT code, with the learned potential PET-MAD choosing the steps, 2 runs (3 atoms): 223 to 289 s each on 8 vCPUs (Intel Xeon).", "r²SCAN+rVV10 single point of a molecule in the DFT code, with a search for lower electronic states, 2 runs (3 atoms): 89 to 302 s each on 8 vCPUs (AMD EPYC, Intel Xeon).", "rev-vdW-DF2 single point of a molecule in the DFT code, with a search for lower electronic states (3 atoms): 128 s on 8 vCPUs (Intel Xeon).", "RPBE single point of a molecule in the DFT code, with a search for lower electronic states (3 atoms): 97 s on 8 vCPUs (Intel Xeon).", "rev-vdW-DF2 single point, with a search for lower electronic states, 2 runs (70 atoms): 604 to 632 s each on 16 vCPUs (Intel Xeon).", "RPBE single point, with a search for lower electronic states, 2 runs (70 atoms): 517 to 689 s each on 16 vCPUs (AMD EPYC 9755, Intel Xeon).", "rev-vdW-DF2 single points on 3 structures in the DFT code, with a search for lower electronic states (70 atoms): 861 s on 16 vCPUs (AMD EPYC).", "RPBE single points on 3 structures in the DFT code, with a search for lower electronic states (70 atoms): 998 s on 16 vCPUs (AMD EPYC).", "r²SCAN+rVV10 force constants by finite differences in the DFT code, 4 runs (67 to 70 atoms): 1,419 to 11,952 s each on 16 vCPUs (AMD EPYC, Intel Xeon).", "r²SCAN+rVV10 force constants by finite differences in the DFT code (3 atoms): 510 s on 8 vCPUs (Intel Xeon)."]}